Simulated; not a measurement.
{"formula": "Sc4Au3Al", "space_group": "R-3m", "property": "Mössbauer parameters", "of": {"nucleus": "197Au"}, "method": {"name": "r²SCAN", "program": "dft", "known_error": "Those of linear gold(I) were 11 to 38% too small, and those of square-planar gold(III) up to 1.9 mm/s off, most of all where the measured one is near zero."}, "notes": ["Spin–orbit coupling is left out, which can move the gradients at and beside Au. In our tests it moved some heavy elements' by next to nothing, and Bi's in Bi₂Se₃ by over half.", "The line was fitted to shifts from −1.47 to +2.45 mm/s, so one outside that range may be further off."], "values": {"sites": {"Au1": {"isomer_shift_mm_per_s": null, "quadrupole_splitting_mm_per_s": 0.58, "Vzz_1e21_V_per_m2": 5.5, "asymmetry": 0, "Vzz_axis": "along c (towards a neighbouring Sc)"}, "Au2": {"isomer_shift_mm_per_s": null, "quadrupole_splitting_mm_per_s": 0.75, "Vzz_1e21_V_per_m2": 7.05, "asymmetry": 0, "Vzz_axis": "along c (towards a neighbouring Sc)"}}}, "structure": {"cell": {"a": 4.77, "c": 23.688}, "sites": [["Sc", "6c", 0, 0, 0.1205], ["Sc", "6c", 0, 0, 0.3732], ["Au", "3a", 0, 0, 0], ["Au", "6c", 0, 0, 0.2379], ["Al", "3b", 0, 0, 0.5]], "relaxed_in": "r²SCAN", "starting_structure": "a calculated one from the Alexandria database"}, "ground_state": {"method": "r²SCAN", "program": "dft", "energy_above_hull_meV_per_atom": 25, "magnetic_order": "none"}, "notes_on_the_results": {"notes": ["The parameters are for atoms at rest. Velocities are for the γ ray of 77.3 keV. The splitting has the sign of eQVzz, for the ground level's tabulated quadrupole moment Q of +547 mb (Stone, IAEA, INDC(NDS)-0833, 2021). A site's number counts its element's sites in the structure's order.", "At Au1 the isomer shift comes out as +6.72 mm/s.", "At Au2 the isomer shift comes out as +5.33 mm/s.", "By Löwdin's projections in the DFT code, Au1's d orbitals hold 9.58 electrons, and dxy + dx²−y² − (dxz + dyz)/2 − dz² is 0.00, with z along the axis of Vzz; Au2's d orbitals hold 9.56 electrons, and dxy + dx²−y² − (dxz + dyz)/2 − dz² is −0.01, with z along the axis of Vzz. These counts move charge from anions to cations, so they compare only between sites with like neighbours, and to about 0.03 electron. A positive imbalance makes Vzz more positive, but uneven p orbitals, which aren't counted, often outweigh it.", "The isomer shift is against a source in Pt, from the density at the nucleus by a straight line that is fitted to the measured shifts of 12 sites. It misses those by nearly a fifth of their range, so the shift isn't given as a value."]}, "run_times": {"this_property": ["r²SCAN single point with electric field gradients (8 atoms, 2,916 k-points): 2.6 min on 4 vCPUs (Intel Xeon).", "r²SCAN single point with electric field gradients on a coarser k-mesh as a check (8 atoms, 1,323 k-points): 29 s on 4 vCPUs (Intel Xeon).", "r²SCAN single point (8 atoms, 784 k-points): 23 s on 4 vCPUs (AMD EPYC).", "Together these used 14 vCPU-minutes."]}}